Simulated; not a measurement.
{"formula": "Ra3UO6", "space_group": "P2_1/c", "property": "electric field gradients and quadrupole couplings", "method": {"name": "r²SCAN", "program": "dft", "known_error": "In our tests on 74 crystals, 83 quadrupole couplings of various elements lay typically 10% from the measured ones, and within 25% four times in five, though small ones can be far off."}, "notes": ["The gradients are for atoms at rest. Vzz is the tensor's principal value of largest size. A coupling is the size of eQVzz/h, for the isotope's tabulated quadrupole moment Q (Stone, IAEA, INDC(NDS)-0833, 2021). A site's number counts its element's sites in the structure's order. The gradients are calculated with harder PAW data than usual, which can change the gradients at elements other than U by about a tenth.", "Spin–orbit coupling is left out, which can move the gradients at and beside U. In our tests it moved some heavy elements' by next to nothing, and Bi's in Bi₂Se₃ by over half.", "The remaining notes are on the crystal's structure and ground state.", "Nearly all the compounds of Ra from which the hull is built are copies of like elements' compounds, so a missing competing phase is likelier than usual.", "Where empty 5f levels set the gap, that in r²SCAN can be far narrower than a hybrid functional's, and we haven't tested it against measurement.", "With spin–orbit coupling a gap in r²SCAN is usually too narrow, so it needn't be nearer the real one than the gap without."], "caution": "Some of these results are doubtful; see the notes after them.", "values": {"sites": {"Ra1": {"Vzz_1e21_V_per_m2": 13.6, "asymmetry": 0.79}, "Ra2": {"Vzz_1e21_V_per_m2": -19.8, "asymmetry": 0.49}, "U": {"Vzz_1e21_V_per_m2": 11.3, "asymmetry": 0.81, "Vzz_axis": "at 45° to its shortest bond (to O)"}, "O1": {"Vzz_1e21_V_per_m2": -0.88, "asymmetry": 0.63, "isotope": "17O", "quadrupole_coupling_size_MHz": 0.544, "highest_NQR_line_MHz": 0.153}, "O2": {"Vzz_1e21_V_per_m2": -1.09, "asymmetry": 0.27, "isotope": "17O", "quadrupole_coupling_size_MHz": 0.676, "highest_NQR_line_MHz": 0.2}, "O3": {"Vzz_1e21_V_per_m2": 0.72, "asymmetry": 0.99, "isotope": "17O", "quadrupole_coupling_size_MHz": 0.447, "highest_NQR_line_MHz": 0.119}}}, "structure": {"cell": {"a": 6.475, "b": 6.631, "c": 11.303, "beta": 125.39}, "sites": [["Ra", "2a", 0, 0, 0], ["Ra", "4e", 0.2366, 0.0374, 0.7472], ["U", "2d", 0.5, 0, 0.5], ["O", "4e", 0.197, 0.1758, 0.4572], ["O", "4e", 0.2609, 0.7454, 0.4332], ["O", "4e", 0.3866, 0.0499, 0.2866]], "relaxed_in": "r²SCAN", "starting_structure": "a guess, made by putting other elements into another crystal's structure, with its cell estimated from like compounds, by learned potentials and a fit to DFT's volumes"}, "ground_state": {"method": "r²SCAN", "program": "dft", "energy_above_hull_meV_per_atom": 0, "magnetic_order": "none"}, "notes_on_the_results": {"notes": ["Where the asymmetry is near 1, Vzz's sign and axis say little."]}, "run_times": {"this_property": ["r²SCAN single point with electric field gradients (20 atoms, 96 k-points, 800 eV cutoff): 51 s on 16 vCPUs (Intel Xeon)."]}}